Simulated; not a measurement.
{"material": "amorphous Mg₀.₅P₀.₅O₁.₀₇N₀.₄₆ on GaN", "family": "amorphous insulators on GaN and silicon carbide", "design": {"channel": "GaN", "host": "P", "guest": "Mg", "share": 0.5, "nitrogen": 0.3}, "what": "one periodic stack of amorphous Mg₀.₅P₀.₅O₁.₀₇N₀.₄₆ and GaN(0001), with two interfaces", "formula": "Ga120Mg26H18N146O61P26", "method": "Quenched from the melt with the learned potential PET-MAD, and partly relaxed in r²SCAN with the channel's inner planes held. The barriers use this stack's line-up, HSE06 edges for the channel, and dielectric-dependent PBE0 edges for the vibrating glass. The channel is two mirrored halves, whose backs are capped with hydrogen and face each other across a gap.", "check_against_measurements": {"summary": "Barriers for holes were compared with 18 photoemission values from three groups, mostly of simple oxides on GaN. A change of insulator within one group's values was 0.63 eV off, against 1.03 eV for predicting no change, but among the metal oxides alone it was hardly better than predicting no change. Barriers for electrons failed the same check (1.6 eV off, no better than no change), and oxynitrides, the interface's own dipole and the other properties are unchecked.", "properties": {"barrier for holes": {"bar": "missed, with an error in a change of 0.63 eV, where 0.5 was allowed and predicting no change gives 1.03", "least_change_taken_as_resolved": "0.65 eV"}}, "failed": {"barrier for electrons": "an error in a change of 1.63 eV, against a bar of 0.50 and 1.60 for predicting no change"}}, "known_limit": "Against 12 measured cases on GaN and SiC, ten of this method's conduction edges were within about 0.8 eV, as often high as low. MgO's was about 3 eV too low, and that of an oxide of Al and Ti 1.5 eV too high. So a change in the barrier for electrons between insulators was no better than predicting none.", "caveats": ["By our own rule, a cell is partly crystallised if its cations' strongest Bragg peak is over half a perfect crystal's. Glassy ones have 0.15 to 0.4 of it, and some lie between.", "The hybrid's gaps of these glasses can miss those of real films by about 2 eV either way. Silica's is 9.9 eV against a measured 8.9 (Afanas'ev and Stesmans, 2000), and MgO's barriers on GaN are 2.3 eV for holes and 0.1 for electrons, against a measured 1.2 and 2.8 (Supardan and colleagues, 2019)."], "why_null": "On GaN, this method put the conduction edge about 3 eV too low for MgO, and 1.5 eV too high for an oxide of Al and Ti, so it gives no barrier for electrons for insulators like those.", "against_photoemission": "This very pair wasn't compared. In the check's MgO on GaN, the insulator's conduction edge over the channel's valence edge is 2.91 eV below one group's measured value, and the barrier for holes is 1.12 eV above one group's measured value. Nitrogen moves the valence edge, and this design may miss by another amount.", "quench_ps": 13.8, "partly_crystallised": false, "strongest_bragg_peak_of_the_cations": 0.24, "barriers_ev": {"electrons": null, "holes": -0.057}, "r2scan_gap_at_one_k_point_ev": 0.546, "largest_force_left_ev_angstrom": 0.097, "structure_from_learned_potential": {"lattice_angstrom": [[9.567, 5.524, 0.0], [-9.567, 5.524, 0.0], [0.0, 0.0, 47.337]], "sites_fractional": [["Ga", 0.0087, 0.5025, 0.5914], ["Ga", 0.1666, 0.8303, 0.5925], ["Ga", 0.0004, 0.997, 0.5898], ["Ga", 0.1615, 0.3209, 0.5939], ["Ga", 0.339, 0.6714, 0.5926], ["Ga", 0.3359, 0.1736, 0.593], ["Ga", 0.5009, 0.4954, 0.5903], ["Ga", 0.6602, 0.8263, 0.5937], ["Ga", 0.5005, 0.0043, 0.5912], ["Ga", 0.666, 0.3342, 0.5907], ["Ga", 0.8328, 0.6685, 0.5896], ["Ga", 0.826, 0.1673, 0.5948], ["N", 0.1717, 0.6677, 0.578], ["N", 0.3302, 0.0013, 0.5804], ["N", 0.1661, 0.1648, 0.5779], ["N", 0.33, 0.4955, 0.5821], ["N", 0.5025, 0.8371, 0.5789], ["N", 0.5039, 0.3352, 0.5764], ["N", 0.6637, 0.6654, 0.5774], ["N", 0.8289, 0.9978, 0.5816], ["N", 0.6666, 0.1684, 0.5774], ["N", 0.8388, 0.5015, 0.5803], ["N", 0.0024, 0.8312, 0.5782], ["N", 0.9994, 0.3301, 0.5804], ["Ga", 0.1676, 0.6672, 0.5372], ["Ga", 0.3328, 0.0006, 0.5382], ["Ga", 0.1675, 0.1673, 0.5372], ["Ga", 0.3324, 0.4991, 0.5384], ["Ga", 0.5008, 0.8341, 0.5377], ["Ga", 0.5004, 0.3332, 0.5365], ["Ga", 0.6659, 0.6669, 0.5369], ["Ga", 0.8318, 0.9999, 0.5386], ["Ga", 0.667, 0.1669, 0.5371], ["Ga", 0.8339, 0.4996, 0.5377], ["Ga", 0.0012, 0.8333, 0.5371], ["Ga", 0.9996, 0.3321, 0.5383], ["N", 0.0, 0.5, 0.5243], ["N", 0.1667, 0.8333, 0.5243], ["N", 0.0, 0.0, 0.5243], ["N", 0.1667, 0.3333, 0.5243], ["N", 0.3333, 0.6667, 0.5243], ["N", 0.3333, 0.1667, 0.5243], ["N", 0.5, 0.5, 0.5243], ["N", 0.6667, 0.8333, 0.5243], ["N", 0.5, 0.0, 0.5243], ["N", 0.6667, 0.3333, 0.5243], ["N", 0.8333, 0.6667, 0.5243], ["N", 0.8333, 0.1667, 0.5243], ["Ga", 0.0, 0.5, 0.483], ["Ga", 0.1667, 0.8333, 0.483], ["Ga", 0.0, 0.0, 0.483], ["Ga", 0.1667, 0.3333, 0.483], ["Ga", 0.3333, 0.6667, 0.483], ["Ga", 0.3333, 0.1667, 0.483], ["Ga", 0.5, 0.5, 0.483], ["Ga", 0.6667, 0.8333, 0.483], ["Ga", 0.5, 0.0, 0.483], ["Ga", 0.6667, 0.3333, 0.483], ["Ga", 0.8333, 0.6667, 0.483], ["Ga", 0.8333, 0.1667, 0.483], ["N", 0.1667, 0.6667, 0.4695], ["N", 0.3333, 1.0, 0.4695], ["N", 0.1667, 0.1667, 0.4695], ["N", 0.3333, 0.5, 0.4695], ["N", 0.5, 0.8333, 0.4695], ["N", 0.5, 0.3333, 0.4695], ["N", 0.6667, 0.6667, 0.4695], ["N", 0.8333, 1.0, 0.4695], ["N", 0.6667, 0.1667, 0.4695], ["N", 0.8333, 0.5, 0.4695], ["N", 0.0, 0.8333, 0.4695], ["N", 1.0, 0.3333, 0.4695], ["Ga", 0.1667, 0.6667, 0.4281], ["Ga", 0.3333, 1.0, 0.4281], ["Ga", 0.1667, 0.1667, 0.4281], ["Ga", 0.3333, 0.5, 0.4281], ["Ga", 0.5, 0.8333, 0.4281], ["Ga", 0.5, 0.3333, 0.4281], ["Ga", 0.6667, 0.6667, 0.4281], ["Ga", 0.8333, 1.0, 0.4281], ["Ga", 0.6667, 0.1667, 0.4281], ["Ga", 0.8333, 0.5, 0.4281], ["Ga", 0.0, 0.8333, 0.4281], ["Ga", 1.0, 0.3333, 0.4281], ["N", 0.0, 0.5, 0.4146], ["N", 0.1667, 0.8333, 0.4146], ["N", 0.0, 0.0, 0.4146], ["N", 0.1667, 0.3333, 0.4146], ["N", 0.3333, 0.6667, 0.4146], ["N", 0.3333, 0.1667, 0.4146], ["N", 0.5, 0.5, 0.4146], ["N", 0.6667, 0.8333, 0.4146], ["N", 0.5, 0.0, 0.4146], ["N", 0.6667, 0.3333, 0.4146], ["N", 0.8333, 0.6667, 0.4146], ["N", 0.8333, 0.1667, 0.4146], ["Ga", 0.0, 0.5, 0.3733], ["Ga", 0.1667, 0.8333, 0.3733], ["Ga", 0.0, 0.0, 0.3733], ["Ga", 0.1667, 0.3333, 0.3733], ["Ga", 0.3333, 0.6667, 0.3733], ["Ga", 0.3333, 0.1667, 0.3733], ["Ga", 0.5, 0.5, 0.3733], ["Ga", 0.6667, 0.8333, 0.3733], ["Ga", 0.5, 0.0, 0.3733], ["Ga", 0.6667, 0.3333, 0.3733], ["Ga", 0.8333, 0.6667, 0.3733], ["Ga", 0.8333, 0.1667, 0.3733], ["N", 0.1667, 0.6667, 0.3597], ["N", 0.3333, 1.0, 0.3597], ["N", 0.1667, 0.1667, 0.3597], ["N", 0.3333, 0.5, 0.3597], ["N", 0.5, 0.8333, 0.3597], ["N", 0.5, 0.3333, 0.3597], ["N", 0.6667, 0.6667, 0.3597], ["N", 0.8333, 1.0, 0.3597], ["N", 0.6667, 0.1667, 0.3597], ["N", 0.8333, 0.5, 0.3597], ["N", 0.0, 0.8333, 0.3597], ["N", 1.0, 0.3333, 0.3597], ["H", 0.3333, 1.0, 0.3382], ["H", 0.1667, 0.1667, 0.3382], ["H", 0.3333, 0.5, 0.3382], ["H", 0.5, 0.8333, 0.3382], ["H", 0.6667, 0.6667, 0.3382], ["H", 0.6667, 0.1667, 0.3382], ["H", 0.8333, 0.5, 0.3382], ["H", 0.0, 0.8333, 0.3382], ["H", 1.0, 0.3333, 0.3382], ["Ga", 0.9945, 0.4959, 0.9996], ["Ga", 0.1635, 0.8301, 0.9961], ["Ga", 0.0069, 0.0058, 0.9947], ["Ga", 0.168, 0.3337, 0.0034], ["Ga", 0.3318, 0.6721, 0.0004], ["Ga", 0.3316, 0.166, 0.0028], ["Ga", 0.496, 0.5082, 0.9999], ["Ga", 0.6666, 0.8363, 0.0013], ["Ga", 0.4972, 0.001, 0.0059], ["Ga", 0.6653, 0.3336, 0.0018], ["Ga", 0.832, 0.6716, 0.998], ["Ga", 0.8318, 0.1662, 0.0008], ["N", 0.1605, 0.6627, 0.0127], ["N", 0.3252, 0.997, 0.0149], ["N", 0.1647, 0.1648, 0.015], ["N", 0.3321, 0.5061, 0.0144], ["N", 0.5002, 0.8342, 0.0155], ["N", 0.5, 0.3398, 0.0124], ["N", 0.6659, 0.6679, 0.0134], ["N", 0.8376, 0.0015, 0.0115], ["N", 0.6671, 0.1686, 0.0152], ["N", 0.8316, 0.5038, 0.0126], ["N", 0.001, 0.8368, 0.0108], ["N", 0.9987, 0.3331, 0.0136], ["Ga", 0.166, 0.6667, 0.0543], ["Ga", 0.3304, 0.9986, 0.0556], ["Ga", 0.1651, 0.1649, 0.0554], ["Ga", 0.3337, 0.5015, 0.0554], ["Ga", 0.5001, 0.8323, 0.056], ["Ga", 0.5001, 0.3347, 0.0549], ["Ga", 0.6672, 0.6666, 0.0547], ["Ga", 0.8354, 0.0003, 0.054], ["Ga", 0.6676, 0.1673, 0.0561], ["Ga", 0.8339, 0.5018, 0.0546], ["Ga", 0.0012, 0.8349, 0.0531], ["Ga", 0.9999, 0.3338, 0.0552], ["N", 0.0, 0.5, 0.0684], ["N", 0.1667, 0.8333, 0.0684], ["N", 0.0, 0.0, 0.0684], ["N", 0.1667, 0.3333, 0.0684], ["N", 0.3333, 0.6667, 0.0684], ["N", 0.3333, 0.1667, 0.0684], ["N", 0.5, 0.5, 0.0684], ["N", 0.6667, 0.8333, 0.0684], ["N", 0.5, 0.0, 0.0684], ["N", 0.6667, 0.3333, 0.0684], ["N", 0.8333, 0.6667, 0.0684], ["N", 0.8333, 0.1667, 0.0684], ["Ga", 0.0, 0.5, 0.1097], ["Ga", 0.1667, 0.8333, 0.1097], ["Ga", 0.0, 0.0, 0.1097], ["Ga", 0.1667, 0.3333, 0.1097], ["Ga", 0.3333, 0.6667, 0.1097], ["Ga", 0.3333, 0.1667, 0.1097], ["Ga", 0.5, 0.5, 0.1097], ["Ga", 0.6667, 0.8333, 0.1097], ["Ga", 0.5, 0.0, 0.1097], ["Ga", 0.6667, 0.3333, 0.1097], ["Ga", 0.8333, 0.6667, 0.1097], ["Ga", 0.8333, 0.1667, 0.1097], ["N", 0.1667, 0.6667, 0.1233], ["N", 0.3333, 1.0, 0.1233], ["N", 0.1667, 0.1667, 0.1233], ["N", 0.3333, 0.5, 0.1233], ["N", 0.5, 0.8333, 0.1233], ["N", 0.5, 0.3333, 0.1233], ["N", 0.6667, 0.6667, 0.1233], ["N", 0.8333, 1.0, 0.1233], ["N", 0.6667, 0.1667, 0.1233], ["N", 0.8333, 0.5, 0.1233], ["N", 0.0, 0.8333, 0.1233], ["N", 1.0, 0.3333, 0.1233], ["Ga", 0.1667, 0.6667, 0.1646], ["Ga", 0.3333, 1.0, 0.1646], ["Ga", 0.1667, 0.1667, 0.1646], ["Ga", 0.3333, 0.5, 0.1646], ["Ga", 0.5, 0.8333, 0.1646], ["Ga", 0.5, 0.3333, 0.1646], ["Ga", 0.6667, 0.6667, 0.1646], ["Ga", 0.8333, 1.0, 0.1646], ["Ga", 0.6667, 0.1667, 0.1646], ["Ga", 0.8333, 0.5, 0.1646], ["Ga", 0.0, 0.8333, 0.1646], ["Ga", 1.0, 0.3333, 0.1646], ["N", 0.0, 0.5, 0.1781], ["N", 0.1667, 0.8333, 0.1781], ["N", 0.0, 0.0, 0.1781], ["N", 0.1667, 0.3333, 0.1781], ["N", 0.3333, 0.6667, 0.1781], ["N", 0.3333, 0.1667, 0.1781], ["N", 0.5, 0.5, 0.1781], ["N", 0.6667, 0.8333, 0.1781], ["N", 0.5, 0.0, 0.1781], ["N", 0.6667, 0.3333, 0.1781], ["N", 0.8333, 0.6667, 0.1781], ["N", 0.8333, 0.1667, 0.1781], ["Ga", 0.0, 0.5, 0.2195], ["Ga", 0.1667, 0.8333, 0.2195], ["Ga", 0.0, 0.0, 0.2195], ["Ga", 0.1667, 0.3333, 0.2195], ["Ga", 0.3333, 0.6667, 0.2195], ["Ga", 0.3333, 0.1667, 0.2195], ["Ga", 0.5, 0.5, 0.2195], ["Ga", 0.6667, 0.8333, 0.2195], ["Ga", 0.5, 0.0, 0.2195], ["Ga", 0.6667, 0.3333, 0.2195], ["Ga", 0.8333, 0.6667, 0.2195], ["Ga", 0.8333, 0.1667, 0.2195], ["N", 0.1667, 0.6667, 0.233], ["N", 0.3333, 1.0, 0.233], ["N", 0.1667, 0.1667, 0.233], ["N", 0.3333, 0.5, 0.233], ["N", 0.5, 0.8333, 0.233], ["N", 0.5, 0.3333, 0.233], ["N", 0.6667, 0.6667, 0.233], ["N", 0.8333, 1.0, 0.233], ["N", 0.6667, 0.1667, 0.233], ["N", 0.8333, 0.5, 0.233], ["N", 0.0, 0.8333, 0.233], ["N", 1.0, 0.3333, 0.233], ["H", 0.3333, 1.0, 0.2545], ["H", 0.1667, 0.1667, 0.2545], ["H", 0.3333, 0.5, 0.2545], ["H", 0.5, 0.8333, 0.2545], ["H", 0.6667, 0.6667, 0.2545], ["H", 0.6667, 0.1667, 0.2545], ["H", 0.8333, 0.5, 0.2545], ["H", 0.0, 0.8333, 0.2545], ["H", 1.0, 0.3333, 0.2545], ["N", 0.7707, 0.4799, 0.8613], ["N", 0.9453, 0.7768, 0.7012], ["Mg", 0.9872, 0.9905, 0.9144], ["N", 0.9118, 0.5239, 0.775], ["P", 0.813, 0.3129, 0.9499], ["Mg", 0.6633, 0.8237, 0.892], ["O", 0.2441, 0.2491, 0.9211], ["O", 0.0389, 0.0007, 0.6279], ["N", 0.3272, 0.9724, 0.8694], ["O", 0.9977, 0.7135, 0.8576], ["Mg", 0.2653, 0.5767, 0.7011], ["Mg", 0.4804, 0.1498, 0.9375], ["Mg", 0.6212, 0.3392, 0.8337], ["O", 0.1344, 0.7404, 0.7292], ["O", 0.9457, 0.45, 0.9602], ["Mg", 0.9875, 0.175, 0.7926], ["O", 0.3307, 0.2209, 0.7241], ["P", 0.5056, 0.7023, 0.9495], ["P", 0.6876, 0.9002, 0.7863], ["Mg", 0.9827, 0.9905, 0.7012], ["N", 0.7971, 0.0373, 0.7688], ["P", 0.8084, 0.6727, 0.9276], ["O", 0.333, 0.1852, 0.9628], ["Mg", 0.5033, 0.7756, 0.8369], ["Mg", 0.0902, 0.5847, 0.7545], ["Mg", 0.4666, 0.4444, 0.791], ["N", 0.6058, 0.6829, 0.8595], ["P", 0.4484, 0.9794, 0.8469], ["N", 0.7061, 0.6717, 0.6761], ["O", 0.2767, 0.7004, 0.7727], ["N", 0.3574, 0.2565, 0.628], ["O", 0.4021, 0.4291, 0.8795], ["P", 0.3524, 0.8602, 0.9512], ["Mg", 0.7002, 0.4033, 0.9013], ["O", 0.4925, 0.2699, 0.9065], ["O", 0.3813, 0.2455, 0.7994], ["O", 0.4211, 0.5795, 0.7736], ["O", 0.5228, 0.0427, 0.6297], ["Mg", 0.8053, 0.7063, 0.8634], ["O", 0.3543, 0.5664, 0.843], ["N", 0.4209, 0.5937, 0.675], ["O", 0.4792, 0.5565, 0.9607], ["O", 0.818, 0.7037, 0.6275], ["P", 0.7429, 0.4057, 0.7733], ["O", 0.5344, 0.8479, 0.7737], ["O", 0.9144, 0.8938, 0.8416], ["P", 0.8069, 0.0471, 0.7346], ["P", 0.4727, 0.5349, 0.8549], ["Mg", 0.7866, 0.6791, 0.7651], ["O", 0.5689, 0.5056, 0.6307], ["P", 0.6462, 0.1802, 0.642], ["P", 0.201, 0.1989, 0.9514], ["O", 0.0828, 0.2478, 0.6335], ["O", 0.7925, 0.305, 0.9185], ["P", 0.4703, 0.7214, 0.6552], ["Mg", 0.3071, 0.2057, 0.8854], ["N", 0.4103, 0.9384, 0.9213], ["Mg", 0.5794, 0.6944, 0.7072], ["O", 0.4985, 0.3473, 0.6746], ["P", 0.3093, 0.0792, 0.7321], ["O", 0.6352, 0.1671, 0.6744], ["N", 0.7948, 0.1962, 0.6334], ["N", 0.8276, 0.7962, 0.9076], ["O", 0.153, 0.7788, 0.6312], ["Mg", 0.7231, 0.3101, 0.7059], ["O", 0.1335, 0.1361, 0.7829], ["N", 0.5125, 0.9082, 0.8715], ["O", 0.147, 0.9754, 0.7205], ["O", 0.6417, 0.8224, 0.962], ["O", 0.7984, 0.5053, 0.6947], ["P", 0.684, 0.664, 0.6438], ["O", 0.1496, 0.1227, 0.6729], ["O", 0.7034, 0.6262, 0.7263], ["O", 0.5401, 0.8657, 0.6728], ["N", 0.6315, 0.3141, 0.6315], ["O", 0.0039, 0.3599, 0.7906], ["O", 0.2081, 0.3289, 0.9658], ["O", 0.8263, 0.0127, 0.8758], ["N", 0.0571, 0.0574, 0.9555], ["O", 0.9512, 0.1395, 0.8344], ["Mg", 0.3084, 0.2992, 0.6879], ["O", 0.979, 0.8057, 0.7558], ["N", 0.001, 0.5115, 0.8305], ["P", 0.3733, 0.8789, 0.8902], ["O", 0.3982, 0.0326, 0.7165], ["O", 0.1792, 0.656, 0.6754], ["N", 0.1933, 0.8092, 0.9571], ["N", 0.7505, 0.3293, 0.8028], ["N", 0.9663, 0.1683, 0.7267], ["O", 0.6964, 0.3212, 0.7464], ["O", 0.2093, 0.9919, 0.8128], ["Mg", 0.1226, 0.919, 0.8506], ["P", 0.5012, 0.3369, 0.643], ["P", 0.9352, 0.5501, 0.8584], ["N", 0.392, 0.8719, 0.8223], ["O", 0.1506, 0.3519, 0.691], ["P", 0.0274, 0.317, 0.7117], ["O", 0.8208, 0.187, 0.9618], ["O", 0.663, 0.5382, 0.923], ["O", 0.0724, 0.522, 0.6309], ["P", 0.0498, 0.1081, 0.6494], ["N", 0.0944, 0.0734, 0.8742], ["O", 0.7116, 0.7782, 0.7846], ["Mg", 0.7315, 0.0448, 0.6744], ["O", 0.6747, 0.3061, 0.9623], ["O", 0.8269, 0.7071, 0.96], ["N", 0.3448, 0.7087, 0.6326], ["O", 0.6572, 0.4815, 0.7785], ["P", 0.793, 0.6374, 0.6996], ["O", 0.9072, 0.6181, 0.9195], ["N", 0.3735, 0.7222, 0.9598], ["Mg", 0.9814, 0.3401, 0.6528], ["Mg", 0.2919, 0.8827, 0.7895], ["Mg", 0.0876, 0.6427, 0.9187], ["P", 0.9558, 0.0343, 0.8565], ["P", 0.4084, 0.6994, 0.761], ["O", 0.0959, 0.4494, 0.7301], ["O", 0.9092, 0.052, 0.6654], ["O", 0.6783, 0.9385, 0.8169], ["P", 0.1882, 0.6721, 0.644], ["O", 0.4663, 0.9969, 0.9677], ["O", 0.0192, 0.5206, 0.8816], ["O", 0.5044, 0.4513, 0.832], ["O", 0.2591, 0.7214, 0.891], ["O", 0.7887, 0.9134, 0.7198], ["Mg", 0.4807, 0.9175, 0.7113], ["N", 0.607, 0.7508, 0.6329], ["O", 0.693, 0.068, 0.7192], ["P", 0.2519, 0.1094, 0.7903], ["N", 0.4244, 0.7192, 0.7279], ["O", 0.9119, 0.3172, 0.6926], ["O", 0.5747, 0.1326, 0.8426], ["Mg", 0.7397, 0.0859, 0.8469], ["P", 0.0472, 0.8101, 0.7278], ["Mg", 0.1894, 0.5768, 0.8567], ["O", 0.5101, 0.6978, 0.9178], ["P", 0.9244, 0.4301, 0.8022], ["Mg", 0.4618, 0.4356, 0.9196], ["N", 0.3018, 0.0424, 0.7647]]}, "structure_after_r2scan": {"lattice_angstrom": [[9.567, 5.524, 0.0], [-9.567, 5.524, 0.0], [0.0, 0.0, 47.337]], "sites_fractional": [["Ga", 0.0103, 0.5014, 0.5917], ["Ga", 0.167, 0.8287, 0.5934], ["Ga", 0.0007, 0.9956, 0.5899], ["Ga", 0.1627, 0.3188, 0.5948], ["Ga", 0.3402, 0.6711, 0.5931], ["Ga", 0.3357, 0.1722, 0.5932], ["Ga", 0.5009, 0.4936, 0.591], ["Ga", 0.6614, 0.825, 0.5945], ["Ga", 0.5019, 0.0035, 0.5919], ["Ga", 0.666, 0.3327, 0.5913], ["Ga", 0.8332, 0.6671, 0.59], ["Ga", 0.8274, 0.1674, 0.5951], ["N", 0.173, 0.6673, 0.5781], ["N", 0.331, 0.9996, 0.5806], ["N", 0.1664, 0.1636, 0.5778], ["N", 0.3307, 0.4949, 0.5821], ["N", 0.5041, 0.8366, 0.5792], ["N", 0.5047, 0.3344, 0.5764], ["N", 0.6641, 0.664, 0.5776], ["N", 0.8295, 0.997, 0.5815], ["N", 0.6672, 0.168, 0.5775], ["N", 0.8395, 0.5001, 0.5804], ["N", 0.0031, 0.8296, 0.5783], ["N", 0.0013, 0.3293, 0.5803], ["Ga", 0.1678, 0.6673, 0.5375], ["Ga", 0.3328, 0.0003, 0.5386], ["Ga", 0.1676, 0.1675, 0.5374], ["Ga", 0.3322, 0.4988, 0.5388], ["Ga", 0.5011, 0.8342, 0.538], ["Ga", 0.5006, 0.3333, 0.5367], ["Ga", 0.6659, 0.6668, 0.5372], ["Ga", 0.8315, 0.9997, 0.5389], ["Ga", 0.667, 0.1669, 0.5374], ["Ga", 0.8339, 0.4994, 0.538], ["Ga", 0.0013, 0.833, 0.5373], ["Ga", 1.0, 0.3319, 0.5386], ["N", 0.0, 0.5, 0.5243], ["N", 0.1667, 0.8333, 0.5243], ["N", 0.0, 0.0, 0.5243], ["N", 0.1667, 0.3333, 0.5243], ["N", 0.3333, 0.6667, 0.5243], ["N", 0.3333, 0.1667, 0.5243], ["N", 0.5, 0.5, 0.5243], ["N", 0.6667, 0.8333, 0.5243], ["N", 0.5, 0.0, 0.5243], ["N", 0.6667, 0.3333, 0.5243], ["N", 0.8333, 0.6667, 0.5243], ["N", 0.8333, 0.1667, 0.5243], ["Ga", 0.0, 0.5, 0.483], ["Ga", 0.1667, 0.8333, 0.483], ["Ga", 0.0, 0.0, 0.483], ["Ga", 0.1667, 0.3333, 0.483], ["Ga", 0.3333, 0.6667, 0.483], ["Ga", 0.3333, 0.1667, 0.483], ["Ga", 0.5, 0.5, 0.483], ["Ga", 0.6667, 0.8333, 0.483], ["Ga", 0.5, 0.0, 0.483], ["Ga", 0.6667, 0.3333, 0.483], ["Ga", 0.8333, 0.6667, 0.483], ["Ga", 0.8333, 0.1667, 0.483], ["N", 0.1667, 0.6667, 0.4695], ["N", 0.3333, 1.0, 0.4695], ["N", 0.1667, 0.1667, 0.4695], ["N", 0.3333, 0.5, 0.4695], ["N", 0.5, 0.8333, 0.4695], ["N", 0.5, 0.3333, 0.4695], ["N", 0.6667, 0.6667, 0.4695], ["N", 0.8333, 1.0, 0.4695], ["N", 0.6667, 0.1667, 0.4695], ["N", 0.8333, 0.5, 0.4695], ["N", 0.0, 0.8333, 0.4695], ["N", 1.0, 0.3333, 0.4695], ["Ga", 0.1667, 0.6667, 0.4281], ["Ga", 0.3333, 1.0, 0.4281], ["Ga", 0.1667, 0.1667, 0.4281], ["Ga", 0.3333, 0.5, 0.4281], ["Ga", 0.5, 0.8333, 0.4281], ["Ga", 0.5, 0.3333, 0.4281], ["Ga", 0.6667, 0.6667, 0.4281], ["Ga", 0.8333, 1.0, 0.4281], ["Ga", 0.6667, 0.1667, 0.4281], ["Ga", 0.8333, 0.5, 0.4281], ["Ga", 0.0, 0.8333, 0.4281], ["Ga", 1.0, 0.3333, 0.4281], ["N", 0.0, 0.5, 0.4146], ["N", 0.1667, 0.8333, 0.4146], ["N", 0.0, 0.0, 0.4146], ["N", 0.1667, 0.3333, 0.4146], ["N", 0.3333, 0.6667, 0.4146], ["N", 0.3333, 0.1667, 0.4146], ["N", 0.5, 0.5, 0.4146], ["N", 0.6667, 0.8333, 0.4146], ["N", 0.5, 0.0, 0.4146], ["N", 0.6667, 0.3333, 0.4146], ["N", 0.8333, 0.6667, 0.4146], ["N", 0.8333, 0.1667, 0.4146], ["Ga", 0.0, 0.5, 0.3733], ["Ga", 0.1667, 0.8333, 0.3733], ["Ga", 0.0, 0.0, 0.3733], ["Ga", 0.1667, 0.3333, 0.3733], ["Ga", 0.3333, 0.6667, 0.3733], ["Ga", 0.3333, 0.1667, 0.3733], ["Ga", 0.5, 0.5, 0.3733], ["Ga", 0.6667, 0.8333, 0.3733], ["Ga", 0.5, 0.0, 0.3733], ["Ga", 0.6667, 0.3333, 0.3733], ["Ga", 0.8333, 0.6667, 0.3733], ["Ga", 0.8333, 0.1667, 0.3733], ["N", 0.1667, 0.6667, 0.3597], ["N", 0.3333, 1.0, 0.3597], ["N", 0.1667, 0.1667, 0.3597], ["N", 0.3333, 0.5, 0.3597], ["N", 0.5, 0.8333, 0.3597], ["N", 0.5, 0.3333, 0.3597], ["N", 0.6667, 0.6667, 0.3597], ["N", 0.8333, 1.0, 0.3597], ["N", 0.6667, 0.1667, 0.3597], ["N", 0.8333, 0.5, 0.3597], ["N", 0.0, 0.8333, 0.3597], ["N", 1.0, 0.3333, 0.3597], ["H", 0.3333, 1.0, 0.3382], ["H", 0.1667, 0.1667, 0.3382], ["H", 0.3333, 0.5, 0.3382], ["H", 0.5, 0.8333, 0.3382], ["H", 0.6667, 0.6667, 0.3382], ["H", 0.6667, 0.1667, 0.3382], ["H", 0.8333, 0.5, 0.3382], ["H", 0.0, 0.8333, 0.3382], ["H", 1.0, 0.3333, 0.3382], ["Ga", 0.994, 0.4957, 0.9995], ["Ga", 0.1633, 0.83, 0.9962], ["Ga", 0.0065, 0.0057, 0.9942], ["Ga", 0.1673, 0.3335, 0.0032], ["Ga", 0.3311, 0.6712, 0.0002], ["Ga", 0.3308, 0.1662, 0.0024], ["Ga", 0.4962, 0.5085, 0.9998], ["Ga", 0.666, 0.836, 0.0012], ["Ga", 0.4969, 0.0009, 0.0056], ["Ga", 0.6651, 0.3337, 0.0016], ["Ga", 0.8315, 0.6717, 0.998], ["Ga", 0.8313, 0.1658, 0.0008], ["N", 0.1604, 0.6621, 0.0128], ["N", 0.3254, 0.9979, 0.015], ["N", 0.1643, 0.1649, 0.015], ["N", 0.3318, 0.5058, 0.0144], ["N", 0.4996, 0.8341, 0.0156], ["N", 0.4998, 0.34, 0.0125], ["N", 0.6657, 0.6682, 0.0136], ["N", 0.8373, 0.0012, 0.0117], ["N", 0.6666, 0.1685, 0.0153], ["N", 0.8314, 0.504, 0.0127], ["N", 0.0009, 0.837, 0.011], ["N", 0.9982, 0.3328, 0.0138], ["Ga", 0.1659, 0.6665, 0.0542], ["Ga", 0.3303, 0.9988, 0.0554], ["Ga", 0.1651, 0.1649, 0.0552], ["Ga", 0.3336, 0.5015, 0.0552], ["Ga", 0.5, 0.8325, 0.0558], ["Ga", 0.5, 0.3347, 0.0546], ["Ga", 0.6671, 0.6666, 0.0546], ["Ga", 0.8354, 0.0002, 0.0538], ["Ga", 0.6674, 0.1672, 0.0559], ["Ga", 0.8338, 0.5019, 0.0544], ["Ga", 0.0012, 0.8351, 0.0529], ["Ga", 0.9998, 0.3338, 0.055], ["N", 0.0, 0.5, 0.0684], ["N", 0.1667, 0.8333, 0.0684], ["N", 0.0, 0.0, 0.0684], ["N", 0.1667, 0.3333, 0.0684], ["N", 0.3333, 0.6667, 0.0684], ["N", 0.3333, 0.1667, 0.0684], ["N", 0.5, 0.5, 0.0684], ["N", 0.6667, 0.8333, 0.0684], ["N", 0.5, 0.0, 0.0684], ["N", 0.6667, 0.3333, 0.0684], ["N", 0.8333, 0.6667, 0.0684], ["N", 0.8333, 0.1667, 0.0684], ["Ga", 0.0, 0.5, 0.1097], ["Ga", 0.1667, 0.8333, 0.1097], ["Ga", 0.0, 0.0, 0.1097], ["Ga", 0.1667, 0.3333, 0.1097], ["Ga", 0.3333, 0.6667, 0.1097], ["Ga", 0.3333, 0.1667, 0.1097], ["Ga", 0.5, 0.5, 0.1097], ["Ga", 0.6667, 0.8333, 0.1097], ["Ga", 0.5, 0.0, 0.1097], ["Ga", 0.6667, 0.3333, 0.1097], ["Ga", 0.8333, 0.6667, 0.1097], ["Ga", 0.8333, 0.1667, 0.1097], ["N", 0.1667, 0.6667, 0.1233], ["N", 0.3333, 1.0, 0.1233], ["N", 0.1667, 0.1667, 0.1233], ["N", 0.3333, 0.5, 0.1233], ["N", 0.5, 0.8333, 0.1233], ["N", 0.5, 0.3333, 0.1233], ["N", 0.6667, 0.6667, 0.1233], ["N", 0.8333, 1.0, 0.1233], ["N", 0.6667, 0.1667, 0.1233], ["N", 0.8333, 0.5, 0.1233], ["N", 0.0, 0.8333, 0.1233], ["N", 1.0, 0.3333, 0.1233], ["Ga", 0.1667, 0.6667, 0.1646], ["Ga", 0.3333, 1.0, 0.1646], ["Ga", 0.1667, 0.1667, 0.1646], ["Ga", 0.3333, 0.5, 0.1646], ["Ga", 0.5, 0.8333, 0.1646], ["Ga", 0.5, 0.3333, 0.1646], ["Ga", 0.6667, 0.6667, 0.1646], ["Ga", 0.8333, 1.0, 0.1646], ["Ga", 0.6667, 0.1667, 0.1646], ["Ga", 0.8333, 0.5, 0.1646], ["Ga", 0.0, 0.8333, 0.1646], ["Ga", 1.0, 0.3333, 0.1646], ["N", 0.0, 0.5, 0.1781], ["N", 0.1667, 0.8333, 0.1781], ["N", 0.0, 0.0, 0.1781], ["N", 0.1667, 0.3333, 0.1781], ["N", 0.3333, 0.6667, 0.1781], ["N", 0.3333, 0.1667, 0.1781], ["N", 0.5, 0.5, 0.1781], ["N", 0.6667, 0.8333, 0.1781], ["N", 0.5, 0.0, 0.1781], ["N", 0.6667, 0.3333, 0.1781], ["N", 0.8333, 0.6667, 0.1781], ["N", 0.8333, 0.1667, 0.1781], ["Ga", 0.0, 0.5, 0.2195], ["Ga", 0.1667, 0.8333, 0.2195], ["Ga", 0.0, 0.0, 0.2195], ["Ga", 0.1667, 0.3333, 0.2195], ["Ga", 0.3333, 0.6667, 0.2195], ["Ga", 0.3333, 0.1667, 0.2195], ["Ga", 0.5, 0.5, 0.2195], ["Ga", 0.6667, 0.8333, 0.2195], ["Ga", 0.5, 0.0, 0.2195], ["Ga", 0.6667, 0.3333, 0.2195], ["Ga", 0.8333, 0.6667, 0.2195], ["Ga", 0.8333, 0.1667, 0.2195], ["N", 0.1667, 0.6667, 0.233], ["N", 0.3333, 1.0, 0.233], ["N", 0.1667, 0.1667, 0.233], ["N", 0.3333, 0.5, 0.233], ["N", 0.5, 0.8333, 0.233], ["N", 0.5, 0.3333, 0.233], ["N", 0.6667, 0.6667, 0.233], ["N", 0.8333, 1.0, 0.233], ["N", 0.6667, 0.1667, 0.233], ["N", 0.8333, 0.5, 0.233], ["N", 0.0, 0.8333, 0.233], ["N", 1.0, 0.3333, 0.233], ["H", 0.3333, 1.0, 0.2545], ["H", 0.1667, 0.1667, 0.2545], ["H", 0.3333, 0.5, 0.2545], ["H", 0.5, 0.8333, 0.2545], ["H", 0.6667, 0.6667, 0.2545], ["H", 0.6667, 0.1667, 0.2545], ["H", 0.8333, 0.5, 0.2545], ["H", 0.0, 0.8333, 0.2545], ["H", 1.0, 0.3333, 0.2545], ["N", 0.7754, 0.4783, 0.8621], ["N", 0.949, 0.7585, 0.7009], ["Mg", 0.9843, 0.9899, 0.9136], ["N", 0.9234, 0.5197, 0.7775], ["P", 0.8112, 0.3108, 0.9501], ["Mg", 0.6631, 0.8217, 0.891], ["O", 0.2447, 0.2526, 0.9213], ["O", 0.0405, 0.9954, 0.6274], ["N", 0.3312, 0.9654, 0.8693], ["O", 0.0041, 0.7094, 0.8598], ["Mg", 0.2693, 0.5713, 0.7017], ["Mg", 0.4795, 0.1453, 0.9365], ["Mg", 0.6289, 0.3328, 0.835], ["O", 0.1363, 0.7181, 0.7293], ["O", 0.944, 0.447, 0.9606], ["Mg", 0.9991, 0.1722, 0.7924], ["O", 0.3313, 0.2026, 0.7241], ["P", 0.5054, 0.7026, 0.9495], ["P", 0.6988, 0.8923, 0.7864], ["Mg", 0.9861, 0.9716, 0.7015], ["N", 0.8076, 0.0305, 0.7688], ["P", 0.8074, 0.6724, 0.9282], ["O", 0.3315, 0.1866, 0.9629], ["Mg", 0.5101, 0.7715, 0.8366], ["Mg", 0.0998, 0.5686, 0.7566], ["Mg", 0.4734, 0.433, 0.7922], ["N", 0.6091, 0.6772, 0.8593], ["P", 0.4577, 0.9756, 0.8479], ["N", 0.7086, 0.6611, 0.6765], ["O", 0.2874, 0.6915, 0.7738], ["N", 0.3565, 0.258, 0.6277], ["O", 0.4007, 0.4292, 0.8802], ["P", 0.3511, 0.8587, 0.9512], ["Mg", 0.6992, 0.4023, 0.9015], ["O", 0.4913, 0.2694, 0.9068], ["O", 0.3869, 0.2331, 0.7988], ["O", 0.4318, 0.5706, 0.7745], ["O", 0.5268, 0.0433, 0.6301], ["Mg", 0.8086, 0.7024, 0.8636], ["O", 0.3575, 0.5627, 0.8429], ["N", 0.427, 0.5955, 0.6753], ["O", 0.4792, 0.5574, 0.9612], ["O", 0.8196, 0.699, 0.6277], ["P", 0.756, 0.3968, 0.7756], ["O", 0.5453, 0.8388, 0.7738], ["O", 0.9209, 0.8888, 0.8421], ["P", 0.8164, 0.0357, 0.7346], ["P", 0.4744, 0.5302, 0.8549], ["Mg", 0.794, 0.6667, 0.7657], ["O", 0.5698, 0.5044, 0.6308], ["P", 0.6497, 0.1807, 0.6426], ["P", 0.1999, 0.2001, 0.9512], ["O", 0.0802, 0.2398, 0.6338], ["O", 0.7894, 0.3017, 0.9189], ["P", 0.4762, 0.7236, 0.656], ["Mg", 0.3069, 0.2117, 0.8849], ["N", 0.4083, 0.9342, 0.9214], ["Mg", 0.5839, 0.6803, 0.7084], ["O", 0.4949, 0.3437, 0.6746], ["P", 0.3123, 0.0617, 0.7321], ["O", 0.641, 0.1676, 0.6748], ["N", 0.7993, 0.2003, 0.6334], ["N", 0.8259, 0.7942, 0.908], ["O", 0.1547, 0.7747, 0.6317], ["Mg", 0.7317, 0.299, 0.708], ["O", 0.1395, 0.1268, 0.7823], ["N", 0.513, 0.8978, 0.8728], ["O", 0.1543, 0.9553, 0.7192], ["O", 0.6404, 0.8233, 0.9623], ["O", 0.7958, 0.488, 0.6938], ["P", 0.687, 0.6614, 0.6444], ["O", 0.1451, 0.1086, 0.6729], ["O", 0.7079, 0.6101, 0.7266], ["O", 0.5439, 0.8675, 0.6729], ["N", 0.6302, 0.3121, 0.6318], ["O", 0.0217, 0.3615, 0.7924], ["O", 0.204, 0.3283, 0.9658], ["O", 0.8309, 0.0111, 0.8748], ["N", 0.0564, 0.0574, 0.9552], ["O", 0.9608, 0.1362, 0.8338], ["Mg", 0.3042, 0.2791, 0.689], ["O", 0.9854, 0.7919, 0.7553], ["N", 0.0101, 0.5069, 0.8329], ["P", 0.3736, 0.8718, 0.8903], ["O", 0.4072, 0.0209, 0.717], ["O", 0.1788, 0.6462, 0.6754], ["N", 0.1924, 0.8081, 0.9576], ["N", 0.7644, 0.3189, 0.805], ["N", 0.9754, 0.1543, 0.7257], ["O", 0.713, 0.3138, 0.7484], ["O", 0.212, 0.9821, 0.8129], ["Mg", 0.1273, 0.9141, 0.8511], ["P", 0.5002, 0.3358, 0.6431], ["P", 0.9402, 0.5463, 0.8601], ["N", 0.409, 0.8749, 0.8222], ["O", 0.1578, 0.3443, 0.6907], ["P", 0.0348, 0.3054, 0.7117], ["O", 0.8187, 0.1847, 0.9621], ["O", 0.6628, 0.5364, 0.9241], ["O", 0.0775, 0.5187, 0.6304], ["P", 0.0467, 0.0988, 0.6494], ["N", 0.0978, 0.0711, 0.8747], ["O", 0.724, 0.7712, 0.7846], ["Mg", 0.7363, 0.0449, 0.6757], ["O", 0.6734, 0.3043, 0.9626], ["O", 0.8241, 0.7094, 0.9607], ["N", 0.3491, 0.7086, 0.6329], ["O", 0.6667, 0.4692, 0.7807], ["P", 0.7949, 0.6218, 0.6996], ["O", 0.9072, 0.6178, 0.9214], ["N", 0.3728, 0.7213, 0.9601], ["Mg", 0.987, 0.3397, 0.6536], ["Mg", 0.2996, 0.8735, 0.7904], ["Mg", 0.087, 0.6427, 0.9188], ["P", 0.961, 0.0303, 0.8562], ["P", 0.4182, 0.6898, 0.7619], ["O", 0.1015, 0.4354, 0.7307], ["O", 0.9049, 0.0392, 0.6647], ["O", 0.69, 0.9319, 0.8169], ["P", 0.1914, 0.6683, 0.6443], ["O", 0.4648, 0.9965, 0.9676], ["O", 0.0186, 0.5135, 0.8839], ["O", 0.5024, 0.4388, 0.8334], ["O", 0.2592, 0.7149, 0.8923], ["O", 0.7937, 0.8994, 0.7204], ["Mg", 0.4903, 0.9068, 0.7133], ["N", 0.6132, 0.7518, 0.6336], ["O", 0.7029, 0.059, 0.7193], ["P", 0.2558, 0.0978, 0.7901], ["N", 0.431, 0.7072, 0.7287], ["O", 0.9171, 0.3053, 0.6931], ["O", 0.5851, 0.1292, 0.8451], ["Mg", 0.7553, 0.0911, 0.844], ["P", 0.0524, 0.7912, 0.7275], ["Mg", 0.1926, 0.5669, 0.859], ["O", 0.5107, 0.697, 0.918], ["P", 0.9374, 0.4263, 0.8043], ["Mg", 0.4623, 0.4362, 0.9197], ["N", 0.3021, 0.026, 0.7647]]}, "definitions": "The barrier for holes is the channel's valence edge less the insulator's, and that for electrons is the insulator's conduction edge less the channel's. By our own rule, the glass's valence edge passes over one filled level for every 20 anions, which in oxides usually puts it 0.2 to 0.7 eV under the highest, and with nitrogen can put it further. Its conduction edge passes over up to as many empty levels that are spread over fewer than ten atoms.", "run_times": ["r²SCAN and HSE06 on the channel's crystal (4 atoms): 11 s on 16 vCPUs (Intel Xeon).", "melt, quench and vibrations of the glass with PET-MAD, 6 runs (121 atoms): 2,279 to 2,844 s each on 4 vCPUs (AMD EPYC).", "r²SCAN relaxation of the glass in the DFT code, 5 runs (121 atoms): 239 to 877 s each on 16 vCPUs (Intel Xeon).", "levels of the glass in the DFT code, once with HSE06 and twice with dielectric-dependent PBE0, 5 runs (121 atoms): 383 to 745 s each on 16 vCPUs (Intel Xeon).", "r²SCAN relaxation of the glass in the DFT code, with no result: 961 s on 16 vCPUs (Intel Xeon).", "melt and quench of the insulator on the channel with PET-MAD, 10 runs (307 atoms): 834 to 2,052 s each on 16 vCPUs (AMD EPYC, Intel Xeon).", "r²SCAN relaxation of the stack in the DFT code, 10 runs (397 atoms): 475 to 2,145 s each on 16 vCPUs (Intel Xeon)."]}